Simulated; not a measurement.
{"formula": "C18H18O", "space_group": "P2_1", "property": "relaxed structure and formation energy", "method": {"name": "r²SCAN+rVV10", "program": "dft", "known_error": "On molecular and organic crystals with hydrogen in our tests, none with a Hubbard U, it put 14 formation energies 0.1 eV per atom below their measured enthalpies, and made volumes 5% too small, on average. Its competing phases and elements may have used any of our builds. Put on one zero, their energies agreed within 0.13 meV per atom in nine of ten, but about one magnetic run in fifty ended in another state."}, "notes": ["The hull is built from a list of measured and predicted phases of these elements, in the same method. Most of those were relaxed by a learned potential and then loosely by DFT, which in a few left the potential's cell as it was.", "The formation energy leaves out zero-point energy, which matters with so much hydrogen.", "The cohesive energy is relative to free atoms, and not to free molecules.", "An organic compound can lie far above the hull and still keep, since its bonds change only over high barriers.", "The groups are judged by their atoms' distances, and leave out bonds to metals.", "A label such as C1 counts that element's sites, in the structure's order.", "The formation energy is relative to graphite, H₂ molecules and O₂ molecules.", "Our list of phases has no other structure of this formula, so none was compared.", "In a crystal of molecules, the gap in r²SCAN+rVV10 was typically 35 to 45% narrower than by G₀W₀ in our tests."], "structure": {"cell": {"a": 10.922, "b": 5.505, "c": 11.631, "beta": 107.08}, "sites": [["C", "2a", 0.04, 0, 0.1936], ["C", "2a", 0.0489, 0.6979, 0.7842], ["C", "2a", 0.0737, 0.6516, 0.6629], ["C", "2a", 0.1459, 0.8535, 0.6234], ["C", "2a", 0.173, 0.6994, 0.8828], ["C", "2a", 0.1922, 0.5861, 0.4645], ["C", "2a", 0.2155, 0.7977, 0.534], ["C", "2a", 0.2184, 0.8901, 0.9537], ["C", "2a", 0.2575, 0.543, 0.3805], ["C", "2a", 0.3075, 0.9628, 0.5199], ["C", "2a", 0.3484, 0.7086, 0.3668], ["C", "2a", 0.3399, 0.9055, 0.0491], ["C", "2a", 0.3743, 0.9171, 0.4377], ["C", "2a", 0.3658, 0.1124, 0.1225], ["C", "2a", 0.4346, 0.7252, 0.068], ["C", "2a", 0.4264, 0.4566, 0.7695], ["C", "2a", 0.4502, 0.2503, 0.8421], ["C", "2a", 0.4814, 0.1382, 0.212], ["H", "2a", -0.0181, 0.6294, 0.5924], ["H", "2a", 0.0022, 0.3205, 0.8042], ["H", "2a", 0.0035, 0.8761, 0.7813], ["H", "2a", 0.0568, 0.0233, 0.1063], ["H", "2a", 0.1324, 0.0021, 0.2632], ["H", "2a", 0.1227, 0.4777, 0.6654], ["H", "2a", 0.1226, 0.4554, 0.4759], ["H", "2a", 0.1609, 0.0552, 0.939], ["H", "2a", 0.2274, 0.5304, 0.8942], ["H", "2a", 0.238, 0.3798, 0.326], ["H", "2a", 0.2941, 0.2552, 0.1079], ["H", "2a", 0.326, 0.1251, 0.575], ["H", "2a", 0.3363, 0.475, 0.6994], ["H", "2a", 0.3992, 0.6768, 0.3009], ["H", "2a", 0.3775, 0.1101, 0.8291], ["H", "2a", 0.4193, 0.566, 0.0109], ["H", "2a", 0.4464, 1.0441, 0.4282], ["H", "2a", 0.5, 0.3001, 0.2675], ["O", "2a", 0.1471, 0.0598, 0.6628]], "relaxed_in": "r²SCAN+rVV10", "before_relaxation": {"source": "a measured one from the Crystallography Open Database", "space_group": "P2_1", "cell": {"a": 11.382, "b": 5.642, "c": 11.893, "beta": 106.82}, "sites": [["C", "2a", 0.0238, 0, 0.1797], ["C", "2a", 0.0601, 0.6905, 0.793], ["C", "2a", 0.0811, 0.6413, 0.6744], ["C", "2a", 0.1467, 0.8363, 0.6305], ["C", "2a", 0.1803, 0.6957, 0.8884], ["C", "2a", 0.1874, 0.5783, 0.4729], ["C", "2a", 0.2106, 0.7812, 0.5406], ["C", "2a", 0.2235, 0.8757, 0.9574], ["C", "2a", 0.2472, 0.5347, 0.3885], ["C", "2a", 0.2977, 0.9368, 0.5237], ["C", "2a", 0.3324, 0.693, 0.3739], ["C", "2a", 0.3409, 0.8923, 0.0512], ["C", "2a", 0.3588, 0.8912, 0.4413], ["C", "2a", 0.3647, 0.0891, 0.1239], ["C", "2a", 0.4313, 0.7202, 0.0699], ["C", "2a", 0.4385, 0.4393, 0.771], ["C", "2a", 0.4594, 0.2432, 0.8416], ["C", "2a", 0.474, 0.1123, 0.2118], ["H", "2a", 0.0022, 0.6146, 0.6169], ["H", "2a", 0.0142, 0.3474, 0.8228], ["H", "2a", 0.0201, 0.8452, 0.7898], ["H", "2a", 0.0368, 0.0328, 0.105], ["H", "2a", 0.1011, 0.0005, 0.2397], ["H", "2a", 0.1285, 0.4965, 0.6802], ["H", "2a", 0.1307, 0.4689, 0.4841], ["H", "2a", 0.1741, 0.01, 0.9459], ["H", "2a", 0.228, 0.5592, 0.8994], ["H", "2a", 0.2294, 0.399, 0.3423], ["H", "2a", 0.3059, 0.2079, 0.1132], ["H", "2a", 0.3155, 0.0743, 0.5686], ["H", "2a", 0.365, 0.4548, 0.7115], ["H", "2a", 0.3727, 0.6647, 0.3174], ["H", "2a", 0.4, 0.1252, 0.8301], ["H", "2a", 0.4183, 0.5866, 0.0221], ["H", "2a", 0.4181, 0.9964, 0.4318], ["H", "2a", 0.4881, 0.2461, 0.2595], ["O", "2a", 0.149, 0.0385, 0.6673]]}}, "values": {"formation_energy_eV_per_atom": -0.072, "energy_above_hull_meV_per_atom": 154, "cohesive_energy_eV_per_atom": 5.04, "band_gap_eV": 2.7, "gap_is_direct": false, "least_direct_gap_eV": 2.78, "density_g_per_cm3": 1.24, "volume_Å3_per_atom": 9.03, "magnetic_order": "none", "covalent_groups_of_non_metals_per_formula_unit": {"C18H18O": 1}, "dimensions_of_bonding": 0, "is_polar": true, "nearest_neighbours_Å": {"C–H": 1.08, "C–O": 1.22, "C–C": 1.34}, "neighbours": {"C1": "3 H at 1.09 Å and 1 C at 1.53 Å", "C2": "1 H at 1.09 Å and 3 C (1 at 1.50 and 2 at 1.53 Å)", "C3": "2 H at 1.09 and 1.10 Å (105° apart) and 2 C at 1.51 and 1.53 Å (C–C–C 114°)", "C4": "1 O at 1.22 Å and 2 C at 1.49 and 1.51 Å", "C5, C6, C8, C9, C10, C11, C13, C14, C15, C16, C17 and C18": "1 H at 1.08 to 1.09 Å and 2 C at 1.34 to 1.50 Å (C–C–C 120 to 127°)", "C7 and C12": "3 C at 1.40 to 1.49 Å", "H1, H2, H3, H4, H5, H6, H7, H8, H9, H10, H11, H12, H13, H14, H15, H16, H17 and H18": "1 C at 1.08 to 1.10 Å", "O": "1 C at 1.22 Å"}, "lowest_mixture_of_other_formulas": [{"formula": "CH4", "space_group": "I-43m", "share_of_atoms": 0.54, "formation_energy_eV_per_atom": -0.258, "structure_is_from": "the Materials Project"}, {"formula": "C", "share_of_atoms": 0.378}, {"formula": "H2O", "space_group": "R-3", "share_of_atoms": 0.081, "formation_energy_eV_per_atom": -1.067, "structure_is_from": "the Materials Project"}], "energy_above_that_mixture_meV_per_atom": 154}, "measured": ["Measured at an unlisted temperature: a = 11.382 Å, b = 5.642 Å, c = 11.893 Å and β = 106.82° (Chem.Commun., 2013; COD 7109359). The relaxed volume is 8.6% smaller. In the measured cell, the relaxed fractional coordinates put every atom but H within 0.23 Å of its measured place, and every H within 0.41 Å. A measured place of H is often rough, above all where it was found with X-rays, which hardly see H and put it too near the atom that it is bonded to."], "notes_on_the_results": {"notes": ["DFT reaches this structure both by itself and after a learned potential has taken the relaxation's first steps. No distortion of lower symmetry was looked for, except any that an order of spins or orbitals brings, so the crystal may be unstable against one.", "Its volume ends 9% smaller than in the measured structure from which it began. The calculation leaves out thermal and zero-point expansion.", "The strongest bonds, judged by their lengths, form separate C₁₈H₁₈O groups, and the shortest contact between those is H–H at 2.15 Å. Between atoms other than H it is C–O at 3.36 Å.", "No moments survive from a start with parallel spins.", "The band gap is indirect, from Γ to a point near k = (0, 0.39, 0.37). The least direct gap lies at a point near k = (0, 0.26, 0). Here k is in the reciprocal axes of the conventional cell."]}, "run_times": {"relaxation_and_ground_state": ["The learned potential PET-MAD, first guess at the structure, which DFT may not use (74 atoms): 65 s on 4 vCPUs (AMD EPYC).", "r²SCAN+rVV10 single point, 2 runs (74 atoms, spin-polarised): 18 s (12 k-points) and 36 s (16 k-points) on 16 vCPUs.", "r²SCAN+rVV10 relaxation, 3 runs (74 atoms): from 27 s (12 k-points, 13 steps) to 55 s (60 k-points, 2 steps) on 16 vCPUs, summing to 1.9 min.", "r²SCAN+rVV10 single point with band energies, 2 runs (74 atoms, 18 k-points): 22 s (bands at 47 k-points) and 44 s (bands at 42 k-points) on 16 vCPUs.", "Together these used 66 vCPU-minutes."]}}